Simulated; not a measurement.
{"material": "amorphous SiO₂/largely crystalline HfO₂ with an oxide layer of 50% B and 50% Mg", "family": "dipole layers between amorphous silica and largely crystalline hafnia", "design": {"dopant": "Mg", "codopant": "B", "share": 50}, "added_cations_1e14_per_cm2": {"B": 3.63, "Mg": 3.63}, "method": "Learned potentials made this structure. NEP89 quenched the two films, and PET-MAD relaxed them, and then, with every mass set to 25 u, melted the middle of the stack at 5000 K, held it at 3200 K for 4.5 ps, cooled it to 1400 K in 9 ps and then to 100 K, and relaxed it. r²SCAN at 500 eV (PAW, Γ point, dipole correction) then relaxed it for up to 12 steps, towards 0.12 eV/Å. Atoms tagged 0 stayed where the potentials put them, and those tagged 2 moved as one body. The undoped stacks' and crystalline oxides' values were calculated beforehand in the DFT code, with the same PAW files. A threshold shift is the vacuum step of a blank, which is the same stack with a layer of HfO₂, less this stack's.", "check_against_measurements": "This method missed its check: for six elements, differences between mean shifts were 0.32 V off, where 0.25 was allowed and predicting no change gives 0.44. That supports a large change's direction, and not its size. The other quantities are unchecked.", "limits": "There is no silicon channel, gate metal or fixed charge, and the layer was put at the interface by hand. The potentials have no explicit long-range electrostatics. PET-MAD's energies favour large dipoles more than r²SCAN's do, so it probably exaggerates differences between layers. The slab's free faces can set its gap. The melt's height is fixed by an assumed volume for each oxide, which the added thickness mostly repeats.", "note": "This is one small glass. Its step scatters from glass to glass by 0.6 to 1.2 V, depending on the layer, so only the mean of many is a prediction. A state's shares are as the DFT code divides it among the atoms, and another division would give other shares.", "zero_of_the_shifts": "The blank only adds HfO₂ to HfO₂, which should shift nothing, yet its vacuum step lies 0.26 ± 0.05 V from that of the stack with no layer, for an unknown cause. So the zero of these shifts is unsure by about that much, and those from the blank were mostly more negative than the measured ones. This layer's mean shift is negative from the blank and positive from the stack with no layer, so the calculation doesn't show which way it moves a threshold.", "threshold_shift_of_all_cells_V": {"mean": -0.23, "standard_error": 0.079, "cells": 127, "mean_from_the_stack_with_no_layer": 0.039}, "r2SCAN": {"vacuum_step_hafnia_less_silica_eV": -1.658, "slab_gap_eV": 4.511, "highest_filled_state_shares": {"O": 0.95, "Si": 0.02, "Hf": 0.01, "Mg": 0.0, "B": 0.01}, "lowest_empty_state_shares": {"O": 0.39, "Si": 0.0, "Hf": 0.61, "Mg": 0.0, "B": 0.0}, "threshold_shift_V": 0.91, "largest_force_left_eV_per_angstrom": 0.061, "dopants": {"B": {"effective_coordination_number": 2.74, "oxygen_bond_angstrom": 1.347, "share_of_its_oxygens_on_Si": 0.36, "share_of_its_oxygens_on_Hf": 0.45}, "Mg": {"effective_coordination_number": 4.56, "oxygen_bond_angstrom": 2.053, "share_of_its_oxygens_on_Si": 0.41, "share_of_its_oxygens_on_Hf": 0.71}}, "Si_O_Si_bridges": 41, "oxygens_on_one_Si": 14, "O_O_bonds": 0}, "structure_from_the_learned_potentials": {"cell_angstrom": [10.5, 10.5, 28.0], "elements": "O Si Si O Si Si O O O O O O O O Si Si O Si O O Si O Si O O O O O O O O O Si Si Si Si O Si O O O O O O O O O Si Si Si O O Si O Si Si Si O O Si O Si O O O O O O O O Si O O O O Hf O Hf Hf O O Hf O O Hf O O O O O O O O O Hf O O O O Hf Hf O Hf Hf Hf O O Hf O Hf O O Hf Hf Hf O Hf O Hf Hf O Hf O O O O O O O O O O O O Hf O O Hf O O Hf Hf O O Mg O O O Mg B O O Mg O O O O B O Mg B B", "tags": "001111010100100111101010100001111000001110011111100001000101111000001001212112212111211222221112121212211222212222211212111111122121111222211212111111111111111111", "positions_angstrom": [[3.792, 8.636, 7.509], [7.759, 6.128, 5.776], [9.533, 2.922, 9.248], [8.737, 10.176, 11.632], [10.372, 8.781, 8.753], [2.235, 9.222, 10.768], [2.529, 9.743, 5.58], [4.085, 5.538, 9.734], [0.84, 8.974, 7.383], [9.669, 7.303, 8.912], [9.82, 1.981, 7.912], [0.315, 0.647, 5.892], [0.846, 8.953, 10.019], [5.934, 2.507, 5.486], [5.158, 8.145, 8.25], [8.392, 0.222, 10.152], [1.083, 6.215, 12.638], [3.178, 1.109, 8.924], [1.654, 1.927, 11.98], [5.305, 6.587, 7.868], [2.056, 0.766, 13.024], [7.894, 6.068, 7.387], [5.87, 3.037, 11.43], [7.062, 10.428, 5.44], [6.083, 2.717, 9.865], [6.581, 5.103, 5.328], [7.075, 1.338, 7.638], [5.059, 8.904, 5.203], [7.426, 7.683, 5.367], [5.168, 8.037, 9.871], [2.934, 7.782, 10.941], [6.752, 0.197, 9.859], [0.412, 6.491, 14.104], [0.003, 4.905, 5.915], [1.467, 10.311, 6.665], [2.9, 5.617, 5.709], [6.392, 8.9, 7.508], [5.436, 4.038, 5.793], [6.269, 4.604, 11.755], [4.75, 6.389, 12.132], [8.684, 1.843, 10.122], [0.161, 3.307, 5.762], [8.515, 2.015, 5.589], [6.559, 2.034, 12.533], [1.765, 9.818, 12.234], [0.425, 3.091, 9.991], [2.882, 2.491, 9.689], [9.196, 4.407, 15.485], [6.111, 1.392, 8.923], [7.073, 1.446, 6.02], [10.377, 5.223, 7.514], [4.625, 1.343, 8.217], [3.629, 8.592, 5.873], [8.845, 4.455, 9.232], [6.535, 8.962, 5.869], [9.963, 1.967, 6.292], [4.356, 5.309, 8.133], [3.527, 0.876, 13.637], [9.2, 5.596, 5.194], [1.807, 3.003, 10.782], [3.122, 10.348, 9.982], [4.264, 6.895, 10.663], [9.198, 9.888, 8.976], [1.372, 5.433, 5.241], [4.016, 4.548, 5.122], [2.956, 5.472, 7.335], [5.168, 4.098, 7.409], [2.117, 0.875, 7.739], [6.265, 9.348, 13.362], [3.246, 7.139, 5.302], [9.157, 5.873, 8.367], [4.354, 2.922, 11.978], [4.218, 7.566, 22.878], [0.2, 9.976, 16.85], [0.72, 10.38, 22.833], [5.99, 10.419, 18.657], [4.251, 9.409, 19.188], [0.72, 3.76, 21.343], [4.22, 9.012, 21.356], [7.59, 4.323, 15.436], [5.972, 5.175, 20.861], [2.406, 5.513, 18.834], [0.795, 6.624, 18.407], [5.722, 1.771, 17.98], [4.219, 3.759, 21.345], [7.972, 6.569, 18.981], [8.818, 0.017, 14.341], [5.972, 10.425, 20.871], [0.719, 5.126, 22.818], [7.718, 10.379, 22.832], [7.722, 5.127, 22.818], [2.47, 5.174, 20.862], [7.752, 4.021, 19.07], [0.638, 9.372, 19.275], [2.394, 10.072, 18.607], [7.717, 2.322, 22.874], [9.888, 5.198, 14.28], [7.717, 7.566, 22.876], [5.694, 9.451, 17.011], [5.969, 6.422, 22.448], [7.205, 2.6, 16.672], [4.218, 2.32, 22.876], [0.72, 9.014, 21.358], [3.157, 5.085, 15.197], [4.818, 2.355, 13.877], [2.47, 2.645, 21.061], [9.47, 7.899, 21.066], [7.72, 9.013, 21.357], [9.468, 10.426, 20.876], [9.711, 5.319, 18.782], [5.969, 7.899, 21.065], [2.469, 10.426, 20.874], [9.469, 6.42, 22.448], [9.468, 1.178, 22.457], [2.469, 6.421, 22.448], [1.512, 6.41, 15.345], [9.993, 0.831, 15.554], [0.72, 2.322, 22.873], [9.328, 9.84, 18.409], [5.969, 1.174, 22.455], [2.625, 8.633, 17.198], [4.502, 7.896, 17.175], [4.276, 6.535, 18.655], [8.382, 0.895, 17.458], [0.79, 4.132, 19.247], [3.805, 3.094, 15.494], [6.621, 6.863, 17.202], [9.469, 2.647, 21.062], [4.224, 10.378, 22.83], [10.316, 7.962, 14.221], [4.221, 5.125, 22.818], [9.585, 5.13, 16.862], [8.828, 8.113, 17.37], [5.752, 4.168, 17.108], [6.143, 5.29, 18.742], [9.47, 5.174, 20.86], [5.968, 2.646, 21.062], [7.718, 3.761, 21.344], [2.47, 7.9, 21.066], [4.202, 3.994, 19.238], [3.993, 2.885, 17.518], [2.469, 1.176, 22.456], [7.573, 9.343, 19.262], [0.72, 7.566, 22.877], [10.05, 9.509, 13.051], [2.688, 4.546, 17.129], [0.918, 0.684, 14.176], [9.429, 2.784, 15.752], [0.743, 7.883, 16.629], [5.373, 5.237, 12.59], [2.023, 4.522, 11.276], [2.787, 1.342, 17.921], [6.238, 5.73, 15.37], [4.394, 6.615, 15.674], [6.305, 1.802, 15.208], [2.218, 4.393, 13.616], [5.066, 4.738, 13.864], [6.6, 8.207, 13.766], [6.944, 7.069, 14.16], [7.418, 0.368, 13.04], [1.778, 5.036, 12.503], [7.823, 7.286, 17.806]]}, "structure_after_r2SCAN": {"cell_angstrom": [10.5, 10.5, 28.0], "elements": "O Si Si O Si Si O O O O O O O O Si Si O Si O O Si O Si O O O O O O O O O Si Si Si Si O Si O O O O O O O O O Si Si Si O O Si O Si Si Si O O Si O Si O O O O O O O O Si O O O O Hf O Hf Hf O O Hf O O Hf O O O O O O O O O Hf O O O O Hf Hf O Hf Hf Hf O O Hf O Hf O O Hf Hf Hf O Hf O Hf Hf O Hf O O O O O O O O O O O O Hf O O Hf O O Hf Hf O O Mg O O O Mg B O O Mg O O O O B O Mg B B", "tags": "001111010100100111101010100001111000001110011111100001000101111000001001212112212111211222221112121212211222212222211212111111122121111222211212111111111111111111", "positions_angstrom": [[3.792, 8.636, 7.509], [7.759, 6.128, 5.776], [9.519, 2.929, 9.234], [8.73, 10.207, 11.582], [10.361, 8.792, 8.74], [2.216, 9.293, 10.74], [2.529, 9.743, 5.58], [4.064, 5.574, 9.728], [0.84, 8.974, 7.383], [9.684, 7.305, 8.91], [9.82, 1.981, 7.912], [0.315, 0.647, 5.892], [0.815, 9.044, 10.01], [5.934, 2.507, 5.486], [5.158, 8.145, 8.25], [8.377, 0.23, 10.098], [1.038, 6.402, 12.512], [3.17, 1.158, 8.912], [1.688, 2.032, 11.951], [5.305, 6.587, 7.868], [2.033, 0.855, 12.992], [7.894, 6.068, 7.387], [5.825, 3.116, 11.386], [7.062, 10.428, 5.44], [6.068, 2.756, 9.835], [6.581, 5.103, 5.328], [7.075, 1.338, 7.638], [5.059, 8.904, 5.203], [7.426, 7.683, 5.367], [5.172, 8.069, 9.866], [2.902, 7.845, 10.878], [6.728, 0.214, 9.857], [0.391, 6.71, 13.982], [0.003, 4.905, 5.915], [1.467, 10.311, 6.665], [2.9, 5.617, 5.709], [6.392, 8.9, 7.508], [5.436, 4.038, 5.793], [6.21, 4.687, 11.7], [4.7, 6.477, 12.106], [8.656, 1.85, 10.09], [0.161, 3.307, 5.762], [8.515, 2.015, 5.589], [6.501, 2.132, 12.501], [1.779, 9.904, 12.206], [0.403, 3.083, 9.984], [2.87, 2.572, 9.626], [9.132, 4.673, 15.339], [6.105, 1.413, 8.916], [7.073, 1.446, 6.02], [10.377, 5.223, 7.514], [4.625, 1.343, 8.217], [3.629, 8.592, 5.873], [8.837, 4.461, 9.23], [6.535, 8.962, 5.869], [9.963, 1.967, 6.292], [4.356, 5.309, 8.133], [3.474, 0.979, 13.672], [9.2, 5.596, 5.194], [1.807, 3.087, 10.734], [3.12, 10.419, 9.986], [4.228, 6.95, 10.626], [9.163, 9.884, 8.923], [1.372, 5.433, 5.241], [4.016, 4.548, 5.122], [2.956, 5.472, 7.335], [5.168, 4.098, 7.409], [2.117, 0.875, 7.739], [6.146, 9.471, 13.18], [3.246, 7.139, 5.302], [9.157, 5.873, 8.367], [4.301, 3.012, 11.923], [4.034, 7.969, 22.749], [0.159, 10.267, 16.735], [0.537, 10.784, 22.704], [5.738, 10.721, 18.558], [4.027, 9.712, 19.069], [0.536, 4.164, 21.214], [4.037, 9.415, 21.227], [7.525, 4.566, 15.336], [5.788, 5.579, 20.732], [2.259, 5.825, 18.674], [0.686, 6.984, 18.216], [5.663, 2.086, 17.897], [4.035, 4.163, 21.216], [7.788, 6.939, 18.839], [8.717, 0.216, 14.268], [5.788, 10.828, 20.742], [0.535, 5.529, 22.689], [7.534, 10.783, 22.703], [7.538, 5.53, 22.689], [2.286, 5.577, 20.733], [7.56, 4.373, 18.954], [0.459, 9.714, 19.158], [2.199, 10.339, 18.39], [7.533, 2.725, 22.745], [9.762, 5.532, 14.148], [7.533, 7.97, 22.748], [5.538, 9.758, 16.894], [5.785, 6.825, 22.319], [7.136, 2.905, 16.598], [4.034, 2.723, 22.747], [0.536, 9.417, 21.229], [3.096, 5.261, 15.074], [4.748, 2.493, 13.843], [2.286, 3.049, 20.932], [9.286, 8.302, 20.937], [7.536, 9.416, 21.228], [9.284, 10.829, 20.747], [9.584, 5.76, 18.64], [5.785, 8.302, 20.936], [2.285, 10.83, 20.745], [9.285, 6.824, 22.319], [9.284, 1.582, 22.328], [2.285, 6.825, 22.319], [1.48, 6.583, 15.21], [9.871, 1.113, 15.434], [0.536, 2.725, 22.744], [9.193, 10.158, 18.237], [5.785, 1.578, 22.326], [2.522, 8.95, 16.949], [4.375, 8.174, 16.939], [4.099, 6.874, 18.456], [8.456, 1.283, 17.218], [0.611, 4.529, 19.124], [3.689, 3.252, 15.416], [6.454, 7.162, 17.033], [9.285, 3.05, 20.933], [4.04, 10.781, 22.701], [10.385, 8.217, 14.204], [4.037, 5.529, 22.689], [9.474, 5.357, 16.756], [8.609, 8.47, 17.212], [5.611, 4.485, 16.957], [5.97, 5.617, 18.604], [9.286, 5.577, 20.732], [5.784, 3.05, 20.933], [7.534, 4.164, 21.214], [2.286, 8.303, 20.937], [4.064, 4.347, 19.112], [3.9, 3.17, 17.425], [2.286, 1.58, 22.327], [7.41, 9.791, 19.113], [0.536, 7.97, 22.748], [10.056, 9.76, 13.031], [2.584, 4.791, 17.011], [0.81, 0.777, 14.055], [9.493, 3.088, 15.457], [0.721, 8.256, 16.262], [5.324, 5.324, 12.538], [1.938, 4.64, 11.172], [2.725, 1.62, 17.849], [6.136, 5.936, 15.274], [4.287, 6.846, 15.48], [6.244, 2.052, 15.179], [2.138, 4.568, 13.509], [5.015, 4.831, 13.811], [6.492, 8.337, 13.589], [6.865, 7.214, 14.005], [7.364, 0.451, 12.899], [1.703, 5.195, 12.385], [7.629, 7.627, 17.648]]}, "run_times": ["melt and quench of 2 cells with the learned potential PET-MAD, 64 runs (162 atoms): 2,674 to 4,575 s each on 4 vCPUs (AMD EPYC, Intel Xeon).", "r²SCAN relaxation, 128 runs (162 atoms): 99 to 1,332 s each on 16 vCPUs (AMD EPYC, Intel Xeon).", "HSE06 single point, 4 runs (162 atoms): 365 to 832 s each on 16 vCPUs (AMD EPYC, Intel Xeon)."]}